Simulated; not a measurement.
{"formula": "Cu4Te3S", "space_group": "Pmn2_1", "property": "electric field gradients and quadrupole couplings", "method": {"name": "r²SCAN", "program": "dft", "known_error": "In our tests on 74 crystals, 83 quadrupole couplings of various elements lay typically 10% from the measured ones, and within 25% four times in five, though small ones can be far off."}, "notes": ["The gradients are for atoms at rest. Vzz is the tensor's principal value of largest size. A coupling is the size of eQVzz/h, for the isotope's tabulated quadrupole moment Q (Stone, IAEA, INDC(NDS)-0833, 2021). A site's number counts its element's sites in the structure's order.", "Spin–orbit coupling is left out, which can move the gradients at and beside Te. In our tests it moved some heavy elements' by next to nothing, and Bi's in Bi₂Se₃ by over half."], "caution": "Some of these results are doubtful; see the notes after them.", "values": {"sites": {"Cu1": {"Vzz_1e21_V_per_m2": -3.6, "asymmetry": 0.72, "Vzz_axis": "at 20° to its shortest bond (to S)", "isotope": "63Cu", "quadrupole_coupling_size_MHz": 19.1, "highest_NQR_line_MHz": 10.4}, "Cu2": {"Vzz_1e21_V_per_m2": -4.69, "asymmetry": 0.0, "Vzz_axis": "along c (towards a neighbouring S)", "isotope": "63Cu", "quadrupole_coupling_size_MHz": 25.0, "highest_NQR_line_MHz": 12.5}, "Cu3": {"Vzz_1e21_V_per_m2": -3.08, "asymmetry": 0.91, "Vzz_axis": "at 19° to its shortest bond (to S)", "isotope": "63Cu", "quadrupole_coupling_size_MHz": 16.4, "highest_NQR_line_MHz": 9.24}, "Te1": {"Vzz_1e21_V_per_m2": 15.6, "asymmetry": 0.54}, "Te2": {"Vzz_1e21_V_per_m2": -16.8, "asymmetry": 0.57}, "S": {"Vzz_1e21_V_per_m2": -1.34, "asymmetry": 0.43, "isotope": "33S", "quadrupole_coupling_size_MHz": 2.24, "highest_NQR_line_MHz": 1.15}}}, "structure": {"cell": {"a": 7.835, "b": 6.733, "c": 6.873}, "sites": [["Cu", "2a", 0, 0.1273, 0], ["Cu", "2a", 0, 0.8304, 0.4567], ["Cu", "4b", 0.2277, 0.6839, 0.9994], ["Te", "2a", 0, 0.1628, 0.6325], ["Te", "4b", 0.2498, 0.6686, 0.6325], ["S", "2a", 0, 0.8262, 0.1336]], "relaxed_in": "r²SCAN", "starting_structure": "a calculated one from the Alexandria database"}, "ground_state": {"method": "r²SCAN", "program": "dft", "energy_above_hull_meV_per_atom": 41, "magnetic_order": "none"}, "notes_on_the_results": {"notes": ["By Löwdin's projections, Cu1's d orbitals hold 9.68 electrons, and dxy + dx²−y² − (dxz + dyz)/2 − dz² is +0.01, with z along the axis of Vzz; Cu2's d orbitals hold 9.68 electrons, and dxy + dx²−y² − (dxz + dyz)/2 − dz² is +0.02, with z along the axis of Vzz; Cu3's d orbitals hold 9.68 electrons, and dxy + dx²−y² − (dxz + dyz)/2 − dz² is +0.02, with z along the axis of Vzz. These counts move charge from anions to cations, so they compare only between sites with like neighbours, and to about 0.03 electron. A positive imbalance makes Vzz more positive, but uneven p orbitals, which aren't counted, often outweigh it.", "At Te1, Te2 and S, a coarser mesh of k-points may change the gradient by up to a quarter, or by 0.04 × 10²¹ V/m² where it is small.", "Where the asymmetry is near 1, Vzz's sign and axis say little."]}, "run_times": {"this_property": ["r²SCAN single point with electric field gradients, 2 runs (16 atoms): 25 s (250 k-points) and 57 s (504 k-points) on 16 vCPUs.", "r²SCAN single point (16 atoms, 250 k-points): 40 s on 16 vCPUs (AMD EPYC).", "Together these used 33 vCPU-minutes."]}}